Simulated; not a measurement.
{"fragment": "CH3N(CH)CH2CN(CH)CH3", "formula": "C6H10N2", "face": "Co(0001)", "about": "Part of a network of reactions for the thermal atomic layer deposition of Co on itself. The slab was cut from the crystal at rev-vdW-DF2's lattice (a = 2.478, c = 4.003 Å), and is 6.0 Å thick, with its lowest 50% of atoms held. It's a magnet in rev-vdW-DF2, with up to 1.7 μB on an atom, and the learned potentials that proposed its structures take no spin. In rev-vdW-DF2's tests of this slab with Cl, CO and an adatom, a finer k-mesh than the energies' moved an energy of adsorption by up to 0.02 eV (1.2%), a wider cell (where the site was the same) by 0.01 eV (0.7%), and more held layers by 0.02 eV (0.9%), where the percentages are of those energies' mean size. r²SCAN+rVV10 makes the clean slab a stronger magnet than rev-vdW-DF2 does (1.80 μB an atom against 1.67), and can stand apart on it: counted from CH₄ and H₂, it puts a C atom 0.67 eV higher, against at most 0.13 on the pure metals without spin.", "method": "Plane-wave PAW DFT. rev-vdW-DF2 made the structures and vibrations, from starts that learned potentials proposed, and r²SCAN+rVV10, optB88-vdW and RPBE are single points on those structures. optB88-vdW is close kin to rev-vdW-DF2, so their agreement shows little, and RPBE has no dispersion, so it binds large fragments too weakly. A star marks what is adsorbed. Each fragment is alone in its cell on a clean face, where a film that grows is crowded and rough. Energies are electronic, with no zero-point energy unless they say so. The slab is Co64, with its lowest 32 atoms held, in a cell of 0.85 nm² by 22.5 Å, with a dipole correction. Its k-mesh is 2×2 shifted for structures and 3×3 shifted for energies, which are extrapolated from a Gaussian smearing of 0.2 eV. Each energy had a search for lower electronic states. rev-vdW-DF2's also tested for a magnet, and the other methods have spin only where it found one. Free molecules and solids were relaxed in rev-vdW-DF2 too, in cells and meshes of their own, and each method has one cutoff for them and the slab. Atoms count as bonded within 1.22 times the sum of their covalent radii plus 0.1 Å, and hollows of different stacking aren't told apart. Wavenumbers are with the slab held still, so by the reduced mass the stretch of a bond to one of its atoms is too low, by up to about half where that atom is much the lighter.", "search": "The learned potential PET-MAD relaxed 112 starts, which were made by docking it at random sites. It then tried 96 changes to the lowest. Another learned potential relaxed 144 more starts. DFT relaxed 5 of the proposed structures.", "known_errors": ["Against 9 binding energies of H, O and small molecules on Ru, Rh and Ir, derived from measurements, the mean absolute error was 0.33 eV (29% of the mean size) in rev-vdW-DF2, 0.49 (43%) in r²SCAN+rVV10, 0.33 (29%) in optB88-vdW and 0.29 (25%) in RPBE. In rev-vdW-DF2, all of them were too strong. RPBE's error is mostly that of NH₃ and two alkanes, which it binds too weakly or not at all. In rev-vdW-DF2, 7 differences between them of over 0.2 eV (0.61 on average) were 25% off, and 100% had the right sign. So rev-vdW-DF2 missed our pass mark (0.2 eV and 25%, with differences under 50% off and 85% right in sign). Trends between faces are barely tested. No measured case had a halogen, a precursor or a large ligand, or was on Mo or a compound.", "A random 75 early fragments were searched again, about three times as hard and from another seed. In rev-vdW-DF2 that found a state over 0.1 eV lower (3% of a mean formation energy) in 6 of them, by at most 0.8 eV. The larger ones among them had had about 50 to 65 starts on PET-MAD, where later ones have 112."], "first_starts_that_became_something_else_on_PET-MAD": {"CH3N(C)CH2CN(CH)CH3* + H*": 20, "CH3N(CH)CH2CN(C)CH3* + H*": 3, "CH3N(C)CH2CHN(CH)CH3*": 2, "CH3N(C)CH2CN(CH2)CH3*": 2, "others": 4}, "formation_energy_eV": {"reaction": "6 CH4(g) + 2 NH3(g) → CH3N(CH)CH2CN(CH)CH3* + 10 H2(g)", "rev-vdW-DF2": 6.68, "r²SCAN+rVV10": 7.93, "optB88-vdW": 6.77, "RPBE": 10.2, "range": "3.52 eV, 45% of their mean size (1.25 eV without RPBE)", "signs": "agree"}, "in_rev-vdW-DF2": {"bonded": "C to 3 Co; N to 1 Co (×2); C to 2 Co (×2)", "bonds_to_the_slab_Å": {"C1–Co(s)": [1.89, 2.05, 2.22], "N3–Co(s)": [2.1], "C8–Co(s)": [1.9, 2.03], "N12–Co(s)": [2.06], "C13–Co(s)": [1.89, 1.94]}, "own_bonds_Å": {"C1–N3": 1.41, "N3–C4": 1.47, "N3–C8": 1.45, "C8–C9": 1.52, "C9–N12": 1.47, "N12–C13": 1.48, "N12–C15": 1.47}, "bader_charge_e": -1.02, "bader_charges_e": {"C1": -0.02, "N3": -1.05, "C4": 0.3, "C8": 0.01, "C9": 0.32, "N12": -0.96, "C13": -0.1, "C15": 0.31}, "work_function_eV": {"clean": 5.21, "with_it": 3.54}, "d_band_centre_of_the_bonded_atoms_when_clean_eV": -1.39, "moment_of_the_cell_μB": {"clean": 106.89, "with_it": 102.94}, "largest_move_of_a_slab_atom_Å": 0.21, "wavenumbers_cm-1": "105 113 131 191 201 223 250 254 274 280 313 329 374 423 462 498 554 591 618 647 668 807 846 920 947 976 1046 1075 1081 1085 1093 1144 1166 1210 1218 1263 1296 1382 1387 1414 1422 1426 1431 1435 2815 2816 2826 2880 2920 2928 2974 3005 3014 3029", "poses_and_their_eV_above_it_on_the_structures_mesh": [["C to 3 Co; N to 1 Co (×2); C to 2 Co (×2)", 0.0], ["C to 3 Co (×3); N to 1 Co (×2)", 0.1], ["C to 3 Co (×2); N to 1 Co; C to 2 Co; H to 1 Co", 0.18], ["C to 2 Co (×3); N to 1 Co (×2)", 0.39], ["C to 2 Co (×2); N to 1 Co (×2); C to 3 Co", 0.43]], "structure_Å": "C1 0.00 0.00 1.46; H2 0.74 -0.54 2.09; N3 -0.27 1.26 2.02; C4 0.55 1.75 3.14; H5 1.56 1.34 3.05; H6 0.60 2.84 3.09; H7 0.11 1.43 4.10; C8 -1.38 2.05 1.53; C9 -2.30 2.57 2.62; H10 -3.05 1.82 2.93; H11 -1.74 2.89 3.53; N12 -2.96 3.76 2.06; C13 -1.88 4.61 1.53; H14 -1.33 5.11 2.36; C15 -3.85 4.41 3.02; H16 -4.67 3.73 3.29; H17 -3.29 4.70 3.93; H18 -4.28 5.32 2.56; Co(s) 0.33 1.42 0.01; Co(s) 1.51 -0.76 0.01; Co(s) -1.03 -0.77 0.07; Co(s) -0.96 3.53 0.21; Co(s) -2.25 1.36 -0.01; Co(s) -3.53 3.53 0.09; Co(s) -2.22 5.71 0.03"}, "doubts": ["Some of these results are doubtful; see the notes after them."], "notes_on_the_results": {"doubts": ["It changes the cell's moment by -4.0 μB in rev-vdW-DF2, but by -1.8 in r²SCAN+rVV10, so their magnetic states may differ."]}, "run_times": ["a search for a fragment's poses with the learned potential PET-MAD (82 atoms): 525 s on 16 vCPUs (Intel Xeon).", "relaxations with a learned potential, and not DFT (82 atoms): 29 s on one shared H100.", "rev-vdW-DF2 relaxation of a slab, 6 runs (64 to 82 atoms): 82 to 1,082 s each on 16 vCPUs (AMD EPYC, Intel Xeon).", "rev-vdW-DF2 single point on a slab, with a search for lower electronic states, 4 runs (64 to 82 atoms): 138 to 346 s each on 16 vCPUs (Intel Xeon).", "r²SCAN+rVV10 single point on a slab, with a search for lower electronic states, 2 runs (64 to 82 atoms): 241 to 526 s each on 16 vCPUs (AMD EPYC, Intel Xeon).", "optB88-vdW single point on a slab, with a search for lower electronic states, 2 runs (64 to 82 atoms): 230 to 277 s each on 16 vCPUs (Intel Xeon).", "RPBE single point on a slab, with a search for lower electronic states, 2 runs (64 to 82 atoms): 124 to 207 s each on 16 vCPUs (AMD EPYC, Intel Xeon).", "rev-vdW-DF2 force constants of an adsorbate by finite differences in the DFT code, 3 runs (82 atoms): 765 to 1,286 s each on 16 vCPUs (AMD EPYC, Intel Xeon)."]}